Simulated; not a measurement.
{"formula": "Ni2P2O7", "space_group": "P2_1/c", "property": "band gap and magnetic moments under pressure", "method": {"name": "r²SCAN+U (U = 2.4 eV on Ni), from cells of slightly less and more volume with the shape and atoms relaxed, at 0 K", "program": "dft", "known_error": "In our tests of r²SCAN on nine mostly stiff crystals without moments, the gap's dE/d ln V was on average 1.0 eV from the measured one and its dE/dP 7 meV per GPa, though a soft crystal's error per GPa can be many times that, and those tests say nothing of a magnet's slopes."}, "notes": ["The remaining notes are on the crystal's structure and ground state.", "In our tests on oxides of divalent Mn or Ni, the gap in r²SCAN with a U was mostly too narrow, by up to 1.8 eV.", "r²SCAN+U can choose the wrong magnetic order, or give one to a crystal that really has none."], "caution": "Some of these results are doubtful; see the notes after them.", "values": {"gap_slope_with_pressure_meV_per_GPa": -1.6, "gap_slope_with_log_volume_eV": 0.22, "least_direct_gap_slope_with_log_volume_eV": 0.05, "log_moment_slope_with_log_volume": 0.01, "hydrostatic_bulk_modulus_GPa": 135}, "structure": {"cell": {"a": 6.947, "b": 8.281, "c": 8.991, "beta": 113.72}, "sites": [["Ni", "4e", 0.1937, 0.0589, 0.322], ["Ni", "4e", 0.2696, 0.0744, 0.8911], ["P", "4e", 0.0297, 0.7251, 0.9659], ["P", "4e", 0.4395, 0.7294, 0.2563], ["O", "4e", 0.0243, 0.0883, 0.6581], ["O", "4e", 0.0523, 0.6116, 0.396], ["O", "4e", 0.1217, 0.2357, 0.4495], ["O", "4e", 0.2499, 0.6666, 0.0956], ["O", "4e", 0.3784, 0.2383, 0.2981], ["O", "4e", 0.3824, 0.6122, 0.8073], ["O", "4e", 0.4766, 0.5942, 0.3802]], "relaxed_in": "r²SCAN+U (U = 2.4 eV on Ni)", "starting_structure": "a calculated one from the Materials Project"}, "ground_state": {"method": "r²SCAN+U", "program": "dft", "energy_above_hull_meV_per_atom": 0, "band_gap_eV": 3.73, "magnetic_order": "ferrimagnetic", "kind_of_order_is_decided_in_this_method": false}, "notes_on_the_results": {"notes": ["With 2% less and more volume (steps of 0.02 in ln V), and the shape and atoms relaxed, in the same magnetic order, the pressure changes by +2.83 and −2.57 GPa, which is a bulk modulus of 135 GPa. Each 1% of volume changes a by 0.23%, b by 0.34% and c by 0.34%, and the angles too.", "The r²SCAN+U gap changes by −8 meV when squeezed and by +1 meV when stretched, so dE/d ln V is 0.22 eV and dE/dP is −1.6 meV per GPa. The two sides differ, so that slope is rough.", "The least direct gap changes by −4 meV when squeezed and by −2 meV when stretched, so its dE/d ln V is 0.05 eV and its dE/dP is −0.4 meV per GPa. The two sides differ, so that slope is rough.", "The integral of the spin density's size, which is 0.36 μB per atom, changes by −0.03% when squeezed and by +0.02% when stretched, so d ln m/d ln V is 0.01. The net moment doesn't change.", "A slope of under 1 eV in the volume is within the method's error, so even its sign is unsure.", "The remaining notes are on the crystal's structure and ground state.", "The magnetic order is undecided, since the lowest states are too close to rank with confidence."]}, "run_times": {"this_property": ["r²SCAN+U relaxation in a fixed cell, 9 runs (44 atoms, 90 k-points, spin-polarised): from 6.6 min (4 steps) to 13 min (6 steps) on 16 vCPUs (AMD EPYC), summing to 89 min.", "r²SCAN+U single point with band energies, 3 runs (44 atoms, 90 k-points, bands at 52 k-points, spin-polarised): 3.0 to 3.5 min each on 16 vCPUs (AMD EPYC), summing to 9.6 min.", "Together these used 26 vCPU-hours."]}}